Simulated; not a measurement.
{"formula": "Na2PuBr6", "space_group": "Pnnm", "property": "relaxed structure and formation energy", "method": {"name": "r²SCAN+rVV10", "program": "dft", "known_error": "On compounds of Pa to Cm in our tests, with or without rVV10, it missed over 50 measured formation enthalpies by 0.07 to 0.08 eV per atom and 147 volumes by 2.2% on average."}, "notes": ["A learned potential took the relaxation's first steps, and DFT finished it. No distortion of lower symmetry was looked for, except any that an order of spins or orbitals brings, so the crystal may be unstable against one.", "The values with spin–orbit coupling rest on a further run, with no atom moved and the spins started along c. All the others leave it out. With Pa to Cm we haven't tested the coupling's effect on the formation energy against measurement, and it can differ much between functionals and between programs.", "The hull is built from a list of measured and predicted phases of these elements, in the same method. Most of those were relaxed by a learned potential and then loosely by DFT, which in a few left the potential's cell as it was.", "In our tests the cohesive energies of Th to Cm missed by up to 1 eV per atom.", "The density takes Pu's mass number as 244.", "A label such as Br1 counts that element's sites, in the structure's order.", "The formation energy is relative to bcc Na, distorted δ-Pu (not its usual form, antiferromagnetic in r²SCAN+rVV10, unlike the real metal) and solid Br₂.", "A partly filled 5f shell has several states in r²SCAN, and a calculation can end in one that is up to 0.1 eV per atom above the lowest, with another gap and another ranking of the magnetic orders.", "The moments on plutonium are the spins alone, without the orbital moment, which opposes the spin and is usually as large or larger. The real moments on plutonium, and their order, may be quite different, or they may vanish.", "Plutonium has no stable isotope, so this crystal is radioactive.", "r²SCAN+rVV10 can choose the wrong magnetic order, or give one to a crystal that really has none."], "caution": "Some of these results are doubtful; see the notes after them.", "values": {"formation_energy_eV_per_atom": -1.68, "energy_above_hull_meV_per_atom": 0, "cohesive_energy_eV_per_atom": 3.33, "band_gap_eV": 0.93, "gap_is_direct": false, "least_direct_gap_eV": 1.01, "density_g_per_cm3": 4.44, "volume_Å3_per_atom": 31.95, "magnetic_order": "ferromagnetic", "kind_of_order_is_decided_in_this_method": false, "net_moment_μB_per_formula_unit": 4.0, "formation_energy_with_spin_orbit_eV_per_atom": -1.689, "band_gap_with_spin_orbit_eV": 1.1, "dimensions_of_bonding": 3, "is_polar": false, "nearest_neighbours_Å": {"Pu–Br": 2.76, "Na–Br": 2.9}, "neighbours": {"Na": "6 Br (2 at 2.90, 2 at 2.91 and 2 at 2.97 Å) [NaBr₆ octahedron, angles 81 to 96°]", "Pu": "6 Br (2 at 2.76 and 4 at 2.77 Å) [PuBr₆ octahedron]", "Br1": "1 Pu at 2.76 Å and 2 Na at 2.97 Å", "Br2": "1 Pu at 2.77 Å and 2 Na at 2.90 and 2.91 Å"}, "lowest_mixture_of_other_formulas": [{"formula": "PuBr4", "space_group": "C2/c", "share_of_atoms": 0.556, "formation_energy_eV_per_atom": -1.583, "structure_is_by_analogy": true}, {"formula": "NaBr", "space_group": "Fm-3m", "share_of_atoms": 0.444, "formation_energy_eV_per_atom": -1.8, "structure_is_from": "the Materials Project"}], "energy_above_that_mixture_meV_per_atom": -1}, "structure": {"cell": {"a": 6.462, "b": 7.314, "c": 12.168}, "sites": [["Na", "4e", 0, 0, 0.1745], ["Pu", "2c", 0, 0.5, 0], ["Br", "4g", 0.2404, 0.1878, 0], ["Br", "8h", 0.2438, 0.6692, 0.1567]], "relaxed_in": "r²SCAN+rVV10", "before_relaxation": {"source": "a calculated one from the Alexandria database", "space_group": "Pnnm", "cell": {"a": 6.995, "b": 7.391, "c": 12.412}, "sites": [["Na", "4e", 0, 0, 0.1797], ["Pu", "2c", 0, 0.5, 0], ["Br", "4g", 0.2233, 0.191, 0], ["Br", "8h", 0.2268, 0.6591, 0.1574]]}}, "notes_on_the_results": {"notes": ["The lowest orders that were compared lie within 1 meV per magnetic atom of each other, so in this method the crystal would order only below about 10 K, if at all, unless other pairs of spins couple more strongly.", "Through its 6 Br, Na shares edges with 1 Na and 2 Pu, and corners with 4 Na (Na–Br–Na 128°) and 2 Pu. Through its 6 Br, Pu shares edges with 4 Na, and corners with 4 Na.", "Another structure of this formula, one built by analogy in space group P-3m1, lies 10 meV per atom above the crystal.", "The magnetic order is undecided, since the lowest states are too close to rank with confidence.", "The band gap is indirect, from Γ to the zone-boundary point k = (0, 0.5, 0). Both edges of the gap belong to the majority spin. The least direct gap within one spin lies at Γ. r²SCAN puts the filled 5f levels of plutonium too high and the empty ones too low, so the real gap may be much wider than r²SCAN's, as it was by 1.5 to 2 eV in our tests of three dioxides. Here k is in the reciprocal axes of the conventional cell."]}, "run_times": {"relaxation_and_ground_state": ["The learned potential PET-OMat, first guess at the structure, which DFT may not use (18 atoms): 8 s on 4 vCPUs (AMD EPYC).", "r²SCAN+rVV10 single point (18 atoms, 18 k-points, spin-polarised): 3.5 min on 4 vCPUs (Intel Xeon).", "r²SCAN+rVV10 single point, 19 runs (spin-polarised): from 39 s (18 atoms, 32 k-points, light settings) to 5.6 min (36 atoms, 36 k-points) on 16 vCPUs (Intel Xeon), summing to 38 min.", "r²SCAN+rVV10 relaxation, 2 runs (18 atoms, spin-polarised): 78 s (36 k-points, 2 steps) and 4.5 min (18 k-points, 7 steps) on 16 vCPUs (Intel Xeon).", "r²SCAN+rVV10 single point with band energies, 3 runs (18 atoms, spin-polarised): from 56 s (24 k-points, bands at 17 k-points) to 3.2 min (72 k-points, bands at 71 k-points) on 16 vCPUs (Intel Xeon), summing to 6.0 min.", "r²SCAN+rVV10+SOC single point with band energies, 2 runs (18 atoms, 24 k-points): 6.2 min (bands at 17 k-points) and 26 min (with a search for the band edges over many further k-points) on 16 vCPUs (Intel Xeon).", "Together these used 22 vCPU-hours."]}}